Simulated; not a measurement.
{"formula": "LaSbS2Br2", "space_group": "P2_1/c", "property": "point defect", "of": {"defect": "Sb vacancy", "site": ["Sb", "4e", 0.2277, 0.6584, 0.9462]}, "method": {"name": "r²SCAN+rVV10 supercell at one k-point, searched from several starting structures in PBEsol, corrected for its size, and set against HSE06's band edges", "program": "VASP 6.6.1, with our DFT code for the band edges and the permittivity, and pydefect 0.10.1 for the correction"}, "notes": ["Charges from +1 to −3 were calculated, in a supercell of 96 atoms whose images lie 12.7 Å apart. There, at one mean-value k-point, away from Γ, VASP relaxed 32 defect structures with PBEsol, and then, with r²SCAN+rVV10, the best at each charge that the defect held. A relaxation stops, often at its first step in the second functional, once it is predicted to gain under 4 meV more in the first or 8 meV in the second, and that gain is counted. One that runs out of steps may have up to 50 meV left. The size correction (after Kumagai and Oba) uses a static permittivity of 9.7 to 13.4 by axis. Of two sites it is on the one that is lowest at a charge of −3, by 0.48 eV in PBEsol. Its other charges were started only there, and on another site its levels may differ.", "At a charge of −1 or above, the vacancy's holes can bond the anions around it in many ways. So further starting structures brought those anions together, or moved one towards the empty site. The most promising new structures, if any, were also relaxed in r²SCAN+rVV10, and count where it finds them clearly lower. A still lower one isn't ruled out.", "The remaining notes are on the crystal's structure and ground state.", "The gap in r²SCAN+rVV10 is typically 20 to 30% too narrow, by our tests."], "caution": "Some of these results are doubtful; see the notes after them.", "structure": {"cell": {"a": 8.796, "b": 9.226, "c": 17.235, "beta": 104.43}, "sites": [["La", "4e", 0.1125, 0.1307, 0.2354], ["La", "4e", 0.3775, 0.6239, 0.256], ["Sb", "4e", 0.2277, 0.6584, 0.9462], ["Sb", "4e", 0.2328, 0.0464, 0.9569], ["S", "4e", 0.0287, 0.6498, 0.4492], ["S", "4e", 0.1613, 0.6699, 0.8017], ["S", "4e", 0.1644, 0.0703, 0.8121], ["S", "4e", 0.4262, 0.6481, 0.4483], ["Br", "4e", 0.0532, 0.617, 0.1261], ["Br", "4e", 0.3375, 0.5668, 0.6573], ["Br", "4e", 0.3419, 0.1801, 0.6647], ["Br", "4e", 0.4223, 0.1208, 0.3685]], "relaxed_in": "r²SCAN+rVV10", "starting_structure": "a measured one from the Crystallography Open Database"}, "values": {"host_band_gap_eV": 2.99, "stable_charges": [1, -1, -3], "transition_levels": [{"charges": "+1/-1", "above_valence_band_eV": 0.94, "below_conduction_band_eV": 2.04}, {"charges": "-1/-3", "above_valence_band_eV": 2.14, "below_conduction_band_eV": 0.85}], "formation_energy_with_fermi_level_at_valence_band_top_eV": {"+1": 0.48, "0": 1.86, "-1": 2.37, "-3": 6.65}, "formation_energy_with_fermi_level_in_mid_gap_eV": 0.87, "growth_for_these_energies": {"favours_the_defect": "most", "chemical_potentials_from_elements_at_0_K_eV": {"Sb": -0.45}, "in_equilibrium_with": ["Br₂ gas at 1000 K and 1 bar", "solid LaS₂ from the Materials Project"]}, "opposite_growth": {"chemical_potentials_from_elements_at_0_K_eV": {"Sb": 0.0}, "in_equilibrium_with": ["elemental Sb"], "adds_to_formation_energy_eV": 0.45}, "capture_of_a_carrier": {"charge_before": 1, "captures": "electron", "zero_phonon_line_eV": 1.61, "relaxation_energy_eV": 1.0, "mean_phonon_energy_meV": 15, "huang_rhys_factor": 65.7, "classical_barrier_to_nonradiative_capture_eV": 0.09, "emission_peak_if_radiative_eV": 0.61, "emission_width_at_300_K_eV": 0.54}}, "ground_state": {"method": "r²SCAN+rVV10", "program": "our DFT code", "energy_above_hull_meV_per_atom": 0, "magnetic_order": "none"}, "notes_on_the_results": {"notes": ["Aligned by the mean electrostatic potential, HSE06's valence-band top lies 0.31 eV below r²SCAN+rVV10's, and its conduction-band bottom 0.23 eV above r²SCAN+rVV10's, whose gap is 2.46 eV with the supercell's settings. These values leave out spin–orbit coupling, which narrows the ground state's gap by 0.07 eV. Unless it is said below, a deep level stays put while those edges move, so its depth changes by that edge's shift.", "The level (+1/−1) takes more than one electron at once (negative U), and there the charge 0 lies 0.44 eV higher. The level (−1/−3) takes more than one electron at once (negative U), and there the charge −2 lies 0.21 eV higher with its hole self-trapped (and its self-interaction taken out).", "At a charge of −3, its 3 nearest S (at first 2.41 to 2.50 Å away) move by up to 0.1 Å outwards and 0.1 Å inwards. At a charge of −1, one S atom nearby moves 1.2 Å towards the site, and then has 1 S at 2.06 Å. At a charge of +1, one S atom nearby moves 1.6 Å towards the site, and then has 2 S at 2.09 Å.", "At a charge of +1 the defect can capture an electron from the conduction-band bottom, which frees 1.61 eV. The atoms then move, by 10.6 amu^½ Å in mass-weighted distance, and give 1.00 eV to phonons, so the emission peaks at 0.61 eV. Of that relaxation, 0.12 eV is the correction for the cell's size, mostly for the ions' polarisation beyond it. The motion and its forces are only those within the cell. By the forces that set off that motion, the phonons' mean energy is 15 meV, and so the Huang–Rhys factor is 66. That makes the band 0.29 eV wide at half its height in the cold, and 0.54 eV at 300 K. The two states' parabolas cross 0.09 eV up, which is the classical barrier to capture without light. Any error in HSE06's gap passes into these energies. This capture is at the level (+1/0), 1.38 eV above the valence-band top and 1.61 eV below the conduction-band bottom. That isn't among the levels above, since the state at a charge of 0 misses being stable by 0.44 eV where it comes nearest. In that state, with one unpaired electron and 73% of the atoms' spin on two S, one S atom nearby moves 1.0 Å towards the site, and then has 1 S at 2.05 Å, while one other S atom moves 0.6 Å towards the site. Stiff modes rule the phonons' mean energy, so the Huang–Rhys factor is a lower bound. The electron is taken from its band's edge, though by this method it first traps itself in this crystal, by 0.49 eV, which would lower the zero-phonon line by as much. In our tests in GaN, this method's emission peaks were 0.15 to 0.9 eV too low.", "With the Fermi level at the valence-band top, the formation energy is 4.71 eV at a charge of −2. By these runs that charge is never stable.", "Br₂ is taken as no richer than at 1000 K and 1 bar, and all else is at 0 K. With the Fermi level less than 0.77 eV below the conduction-band bottom its energy is below zero, so it would form until it had pushed the Fermi level back.", "Only the nearest neighbours are listed, so longer bonds may be left out. HSE06 often makes so wide a gap too narrow, by a few tenths of an eV or, in the widest, by over 2 eV, so levels may lie further from one edge or both than is given, and one just inside the true gap may be missed. The edges' error also passes into the formation energies of charged states, and of those with a shallow or localised carrier."], "on_the_method": {"known_error": "This sort of defect wasn't checked systematically, but donors' levels deeper than 0.1 eV were 0.4 eV from measured ones on average, and anion vacancies' 0.6 eV; formation energies were 0.5 eV off for Schottky and Frenkel pairs, nearly all in halides, and a like calculation of neutral oxygen vacancies was 0.8 eV off."}}, "run_times": {"this_property": ["Our DFT code, r²SCAN single point, 2 runs (48 atoms): 24 s (36 k-points) and 37 s (12 k-points) on 16 vCPUs.", "Our DFT code, r²SCAN single point with band energies, 2 runs (48 atoms, 12 k-points): 36 s (bands at 38 k-points) and 37 s (bands at 37 k-points) on 16 vCPUs (AMD EPYC).", "Our DFT code, HSE06 single point with band energies (48 atoms, 4 k-points, bands at 3 k-points): 15 min on 32 vCPUs (Intel Xeon).", "Our DFT code, r²SCAN single point with band energies (48 atoms, 16 k-points, bands at 4 k-points): 39 s on 16 vCPUs (Intel Xeon).", "Our DFT code, r²SCAN DFPT Γ-point phonons, permittivity and Born charges with their ground state (48 atoms, 12 k-points, further k-points of its own for the field's response): 15 min on 16 vCPUs (Intel Xeon).", "pydefect, finite-size charge corrections, 43 runs: 2 to 13 s each on 4 vCPUs (AMD EPYC), summing to 2.3 min.", "Its runs, timed or not, include those on the perfect crystal, and any on an element, but not those behind its hull of competing phases."]}}